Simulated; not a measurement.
{"formula": "Rh3B", "space_group": "Cmcm", "property": "magnetocrystalline anisotropy and orbital moments", "method": {"name": "r²SCAN with spin–orbit coupling, in the projected form, by second variation, summed by tetrahedra, without the spins' canting", "program": "dft", "known_error": "On 20 ferromagnetic metals in our tests, given their measured structures and orders, it had the measured easy direction for 16 and the anisotropy constant within a factor of two for 10, but another order can reverse its sign. r²SCAN has no unique form for spins that can tilt. On 60 random magnets with small cells, in the DFT code but with smearing, older PAW data and coarser k-meshes, the spin–orbit part in its multicollinear form, which we trust less, differed from the projected form's by a median of 21%, and had the other sign for 6."}, "notes": ["The anisotropy is for 0 K, and includes the dipolar energy. We haven't tested the orbital moments against measurements.", "An element's sites are numbered as they come in the structure."], "caution": "Some of these results are doubtful; see the notes after them.", "structure": {"cell": {"a": 2.787, "b": 8.974, "c": 7.667}, "sites": [["Rh", "4c", 0, 0.0896, 0.25], ["Rh", "8f", 0, 0.3662, 0.072], ["B", "4c", 0, 0.7711, 0.25]], "relaxed_in": "r²SCAN", "starting_structure": "a calculated one, made by putting other elements into a structure from the Materials Project or the Crystallography Open Database and relaxing it with the learned potential PET-OMat"}, "values": {"anisotropy_constant_MJ_per_m3": 0.085, "anisotropy_energy_meV_per_magnetic_atom": 0.0085, "easy_axis": "b", "hard_axis": "c", "direction_is_clear_of_the_k_point_error": false, "spin_magnetisation_T": 0.34, "orbital_moments_μB": {"spins along b": {"Rh1": 0.026, "Rh2": 0.024}, "spins along a": {"Rh1": 0.033, "Rh2": 0.027}}}, "ground_state": {"method": "r²SCAN", "program": "dft", "energy_above_hull_meV_per_atom": 21, "magnetic_order": "ferromagnetic"}, "notes_on_the_results": {"notes": ["Spin–orbit coupling is added to the collinear state by second variation. In r²SCAN the spin moments within atomic spheres are Rh1 0.39, Rh2 0.46, B −0.03 μB.", "The easiest direction comes out as b. Spins along a cost 0.0085 meV per magnetic atom more, and along c, the hardest, 0.0678. The barrier between the first two is K = 0.085 MJ/m³, to within about 0.089 from the k-points and how they are summed. K is too near its error, so which direction is easier isn't settled.", "In meV per magnetic atom, the energy along a less that along b is made of +0.0103 from spin–orbit coupling in second variation with smearing, −0.0020 from removing the smearing and +0.0002 from the dipolar fields between the atoms (without a sample's shape). Half the change in each element's spin–orbit energy is Rh +0.0152, B +0.0000. That splits what two elements cause together equally between them, and would add up to the first part if second order were exact. Here the shares add up to +0.0152, which is far from it, so they are at best a rough guide to which element causes the anisotropy.", "Orbital moments are means over a site's atoms, projected on orthogonalised (Löwdin) atomic orbitals, in second variation, and positive where parallel to the atom's spin.", "The anisotropy field 2|K|/M would be 0.63 T and the hardness 0.97, but no field, magnetic hardness or energy product is given as a value, since K's sign isn't settled.", "The dipolar part is summed over the spin density of the run without spin–orbit coupling. It leaves out each atom's field on itself, taking an atom to be all the points that lie nearest to it.", "In its projected form, r²SCAN sees the spin density only along the direction that is being tested, so a tilt of the spins away from that direction has no exchange field. Symmetry lets the spins cant when they lie along some of these directions. The projected form leaves out the energy of that canting, which can exceed the whole anisotropy, and reverse its sign.", "The finest k-mesh has 14,580 points. The directions' energies are summed on it by tetrahedra, which have no smearing but converge more slowly with the k-mesh. The density, the spin and orbital moments and the elements' shares have a Gaussian smearing of 0.1 eV. The PAW data and the cutoff, of 495 eV, are the defaults of the DFT code.", "The remaining notes are on the crystal's structure and ground state.", "DFT often gives a metal weak moments that the real one lacks, so this one's may not be real.", "The ground state leaves out spin–orbit coupling, which is strong on Rh, and can change or remove the moments, and with them the order and any gap."]}, "run_times": {"this_property": ["r²SCAN single point (8 atoms, 540 k-points, spin-polarised): 46 s on 4 vCPUs (Intel Xeon).", "NumPy and SciPy, dipolar sum over the spin density: 5 s on 4 vCPUs (Intel Xeon).", "r²SCAN single point with force-theorem magnetic anisotropy, continued from the converged state, 2 runs (8 atoms, 540 k-points, spin-polarised): 6.9 min (4,320-point k-mesh for the non-self-consistent bands) and 16 min (14,580-point k-mesh for the non-self-consistent bands) on 4 vCPUs (Intel Xeon).", "Together these used 96 vCPU-minutes."]}}